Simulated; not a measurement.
{"formula": "Zr3Al", "space_group": "Pm-3m", "property": "orbital make-up of the electronic states", "method": {"name": "r²SCAN, with Löwdin's projections of the states", "program": "our DFT code", "known_error": "In our tests on 61 crystals, our DFT code and VASP agreed within 0.05 eV on a centre and 1 point on a share nine times in ten, but another choice of orbitals often changes a share by 10 to 60% of itself, and typically moves a centre by 0.1 eV, or by 0.3 for an early metal's d and 0.7 for a metal's p."}, "notes": ["Our DFT code projects the states on free atoms' orbitals, made orthogonal by Löwdin's method, and our own script averages over energy, so counts and shares are approximate.", "A shell's centre is the mean energy of the middle 80% of its filled states, over all its element's atoms, and its marks are the means around their 10% and 90% points. Its count includes its share of the bonds, so a formally empty shell has one too.", "Energies are from the Fermi level, and states are counted down to −17 eV. A shell may have gaps between its marks, so its centre is a mean and needn't be a level. Weight in a distant band can pull a mark far out, and the centre too.", "Densities of states are of both spins, and are converged to about 5%, except beside narrow peaks and in dips. Those at the Fermi level are averaged over about 0.1 eV, so beside a steep edge they take in its tail.", "The rest of the states lies in shells that aren't named, such as most elements' outer s, or in no orbital, as between the atoms. Most metals' empty p shells aren't projected on, so their neighbours' counts and shares take in part of that weight."], "caution": "The crystal's structure or ground state is in some doubt; see the notes after the results.", "values": {"filled_shells": {"Zr 4d": {"electrons_per_atom": 3.1, "centre_eV": -1.54, "lower_mark_eV": -3.5, "upper_mark_eV": -0.3}, "Al 3p": {"electrons_per_atom": 2.4, "centre_eV": -2.27, "lower_mark_eV": -3.7, "upper_mark_eV": -1.0}}, "states_at_the_fermi_level_per_eV_per_atom": 0.68, "mean_states_per_eV_per_atom_in_ranges_from_the_fermi_level": {"−1.5 to 0 eV": 0.9, "−0.3 to 0 eV": 0.81, "0 to 0.3 eV": 0.58, "0 to 1.5 eV": 0.86}, "shares_at_the_fermi_level_percent": {"Zr 4d": 82, "Al 3p": 7, "the rest": 10}, "states_at_the_fermi_level_per_eV_per_atom_of_its_element": {"Zr 4d": 0.75, "Al 3p": 0.2}}, "structure": {"cell": {"a": 4.377}, "sites": [["Zr", "3c", 0, 0.5, 0.5], ["Al", "1a", 0, 0, 0]], "relaxed_in": "r²SCAN", "starting_structure": "a calculated one from the Materials Project"}, "ground_state": {"method": "r²SCAN", "program": "our DFT code", "energy_above_hull_meV_per_atom": 0, "magnetic_order": "none"}, "notes_on_the_results": {"notes": ["Within 1.5 eV of the Fermi level the density of states, per eV and atom and averaged over about 0.1 eV, is highest (1.75) at +0.60 eV. It stays above half of that from +0.33 to +0.97 eV. Within 1.5 eV of the Fermi level it is lowest (0.14) at +1.30 eV.", "The remaining notes are on the crystal's structure and ground state.", "Learned potentials relaxed some other structures of this formula and put them higher, and DFT didn't calculate them, so one may still be lower."]}, "run_times": {"this_property": ["Our DFT code, r²SCAN single point with density of states (4 atoms, 8×8×8 k-mesh, 15×15×15 k-mesh for the density of states): 4 s on 4 vCPUs (AMD EPYC)."]}}